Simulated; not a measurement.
{"formula": "CoRe2O8", "space_group": "P-3m1", "property": "phonon spectrum", "method": {"name": "harmonic phonons by finite displacements in r²SCAN+U+rVV10", "program": "Our DFT code for the forces and phonopy 4.13 for the interpolation, with our own scripts for the force constants and sums", "known_error": "In our tests of r²SCAN, 11 of 136 crystals with a measured structure had an imaginary mode, and in 7 crystals whose lowest mode was at 20i to 73i cm⁻¹, VASP's lay within 9 cm⁻¹ of it."}, "notes": ["The force constants are from frozen waves at 4 distinct wavevectors, on a superlattice that is at least 11 Å across.", "The LO–TO splitting is from Born charges and ε∞ found by perturbation theory in our DFT code with PBEsol+U, on the crystal as relaxed in PBEsol+U, with a U of 3.32 eV on Co, so the longitudinal modes and the highest frequency are less sure than the rest.", "The zone's boundary is listed only where a wave doubles the cell.", "The dispersion's lines are in the reciprocal axes of the conventional cell, and run from Γ up to the wave that doubles the primitive cell. A point with * is interpolated, which is least sure for the lowest branches, and can make a real mode imaginary. At ζ = 0 the longitudinal modes have their shift for that direction.", "A negative frequency is an imaginary one.", "The values leave out spin–orbit coupling.", "The remaining notes are on the crystal's structure and ground state.", "In our tests on oxides, the gap in r²SCAN with a U missed measured ones by 0.5 eV on average, and was about as often too wide as too narrow.", "r²SCAN+U+rVV10 can choose the wrong magnetic order, or give one to a crystal that really has none."], "caution": "Some of these results are doubtful; see the notes after them.", "structure": {"cell": {"a": 5.749, "c": 5.901}, "sites": [["Co", "1a", 0, 0, 0], ["Re", "2d", "1/3", "2/3", 0.291], ["O", "2d", "1/3", "2/3", 0.581], ["O", "6i", 0.1692, 0.8308, 0.195]], "relaxed_in": "r²SCAN+U+rVV10 (U = 2.3 eV on Co)", "starting_structure": "a calculated one from the Materials Project"}, "values": {"has_imaginary_modes": true, "most_imaginary_frequency_cm-1": -35, "most_imaginary_at": "Γ", "highest_frequency_cm-1": 1040, "optical_frequencies_at_gamma_cm-1": [-35, -35, 63, 102, 102, 115, 126, 126, 163, 206, 232, 232, 317, 317, 323, 339, 339, 343, 343, 343, 343, 345, 915, 915, 950, 950, 965, 967, 1033, 1040], "frequencies_at_zone_boundary_cm-1": {"L": [-24, 21, 60, 69, 76, 90, 101, 114, 118, 151, 157, 165, 207, 235, 241, 300, 303, 312, 318, 332, 339, 346, 346, 351, 351, 915, 949, 950, 951, 970, 1018, 1031, 1032], "M": [14, 44, 55, 81, 81, 85, 94, 100, 109, 146, 171, 182, 211, 234, 241, 291, 301, 317, 324, 330, 332, 342, 348, 360, 363, 913, 944, 951, 953, 965, 1022, 1032, 1034], "A": [20, 20, 37, 37, 37, 61, 102, 106, 106, 129, 129, 163, 218, 233, 233, 297, 297, 320, 320, 340, 345, 355, 355, 359, 359, 915, 915, 951, 951, 966, 1012, 1034, 1040]}, "dispersion_cm-1": {"(ζ, 0, 0)": {"ζ = 0": [-35, -35, 0, 0, 0, 63, 102, 102, 115, 126, 126, 163, 206, 232, 259, 317, 323, 323, 339, 339, 343, 343, 343, 344, 345, 915, 915, 950, 965, 967, 1020, 1033, 1040], "ζ = 1/4*": [-27, 28, 39, 59, 66, 72, 97, 101, 106, 138, 144, 173, 208, 233, 252, 305, 313, 324, 326, 330, 335, 342, 346, 355, 359, 914, 926, 950, 963, 965, 1023, 1031, 1037], "ζ = 1/2": [14, 44, 55, 81, 81, 85, 94, 100, 109, 146, 171, 182, 211, 234, 241, 291, 301, 317, 324, 330, 332, 342, 348, 360, 363, 913, 944, 951, 953, 965, 1022, 1032, 1034]}, "(ζ, ζ, 0)": {"ζ = 0": [-35, -35, 0, 0, 0, 63, 102, 102, 115, 126, 126, 163, 206, 232, 259, 317, 323, 323, 339, 339, 343, 343, 343, 344, 345, 915, 915, 950, 965, 967, 1020, 1033, 1040], "ζ = 1/3*": [49, 68, 68, 78, 78, 90, 90, 96, 109, 138, 181, 181, 212, 236, 236, 288, 306, 306, 323, 331, 339, 339, 350, 350, 368, 934, 934, 947, 956, 956, 1027, 1027, 1035], "ζ = 1/2": [14, 44, 55, 81, 81, 85, 94, 100, 109, 146, 171, 182, 211, 234, 241, 291, 301, 317, 324, 330, 332, 342, 348, 360, 363, 913, 944, 951, 953, 965, 1022, 1032, 1034]}, "(0, 0, ζ)": {"ζ = 0": [-35, -35, 0, 0, 0, 63, 102, 102, 115, 126, 126, 163, 219, 232, 232, 317, 317, 339, 339, 339, 343, 343, 343, 343, 345, 915, 915, 950, 950, 967, 1013, 1035, 1040], "ζ = 1/4*": [-21, -21, 24, 28, 28, 62, 104, 104, 109, 127, 127, 163, 218, 232, 232, 306, 306, 326, 326, 339, 345, 350, 350, 354, 354, 915, 915, 950, 950, 967, 1013, 1034, 1040], "ζ = 1/2": [20, 20, 37, 37, 37, 61, 102, 106, 106, 129, 129, 163, 218, 233, 233, 297, 297, 320, 320, 340, 345, 355, 355, 359, 359, 915, 915, 951, 951, 966, 1012, 1034, 1040]}}, "density_of_states": {"bin_width_cm-1": 100, "percent_of_modes": [20, 15, 11, 29, 0, 0, 0, 0, 0, 15, 9], "percent_imaginary": 1.6}, "mean_frequency_cm-1": null, "zero_point_energy_meV_per_atom": null, "vibrational_entropy_J_per_K_mol_atoms": null, "isochoric_heat_capacity_J_per_K_mol_atoms": null}, "ground_state": {"method": "r²SCAN+U+rVV10", "program": "our DFT code", "energy_above_hull_meV_per_atom": 0, "magnetic_order": "ferromagnetic", "kind_of_order_is_decided_in_this_method": false}, "notes_on_the_results": {"notes": ["Those differ slightly, which adds to the error of any difference between the runs, and can by itself fail a check.", "There are imaginary modes at 2 of the 4 wavevectors that were calculated. The lowest calculated mode is 35i cm⁻¹ at Γ. It has 80% of its kinetic energy on O and 20% on Re. O moves furthest. So the crystal would distort at 0 K, unless zero-point motion prevents it. Heat can make such a structure stable, which harmonic phonons can't show.", "The optical frequencies at Γ are without the shift of the longitudinal modes, which takes none above the highest.", "The sums over the modes don't count as values, since they need every mode to be real. With every imaginary mode, which is 1.6% of all, taken as a real one of the same size, the sums over the zone give a mean frequency of 391 cm⁻¹, a zero-point energy of 72.8 meV per atom, and at 298 K an entropy of 25.4 and a heat capacity of 18.3 J/(K·mol of atoms). The lowest gap in the spectrum runs from 118 to 126 cm⁻¹.", "The forces are those of its calculated ferromagnetic order at 0 K.", "The remaining notes are on the crystal's structure and ground state.", "The magnetic order is undecided, since the lowest states are too close to rank with confidence.", "The gap depends on the order: in r²SCAN+U+rVV10 and on the same k-points, another state, with opposed spins and no net moment, has a gap that is 0.07 eV wider."]}, "run_times": {"this_property": ["Our DFT code, r²SCAN+U+rVV10 single point (11 atoms, 144 k-points, spin-polarised): 17 s on 4 vCPUs (AMD EPYC).", "Our DFT code, r²SCAN+U+rVV10 single point, 37 runs (spin-polarised): from 20 s (11 atoms, 144 k-points) to 66 s (22 atoms, 72 k-points) on 16 vCPUs (AMD EPYC), summing to 26 min.", "Our DFT code, PBEsol+U single point (11 atoms, 4×4×4 k-mesh, spin-polarised): 10 s on 4 vCPUs (AMD EPYC).", "Our DFT code, PBEsol+U search for the lowest filling of the orbitals, 2 runs (11 atoms, 18 k-points, spin-polarised, light settings): 4 to 78 s each on 4 vCPUs (AMD EPYC).", "Our DFT code, PBEsol+U single point, 3 runs (11 atoms, spin-polarised): from 6 s (36 k-points, light settings) to 7 s (4×4×4 k-mesh) on 4 vCPUs (AMD EPYC), summing to 19 s.", "Our DFT code, PBEsol+U relaxation, 2 runs (11 atoms, 4×4×4 k-mesh, spin-polarised): 9 s (2 steps) and 23 s (9 steps) on 4 vCPUs (AMD EPYC).", "Our DFT code, PBEsol+U relaxation (11 atoms, 288 k-points, spin-polarised, 2 steps): 9 s on 16 vCPUs (AMD EPYC).", "Our DFT code, PBEsol+U single point with band energies (11 atoms, 288 k-points, bands at 76 k-points, spin-polarised): 16 s on 16 vCPUs (AMD EPYC).", "Our DFT code, PBEsol+U single point with band energies (11 atoms, 288 k-points, bands at 49 k-points, spin-polarised): 26 s on 4 vCPUs (AMD EPYC).", "Our DFT code, PBEsol+U DFPT permittivity and Born charges with their ground state (11 atoms, 5×5×5 k-mesh, further k-points of its own for the field's response, spin-polarised): 42 s on 16 vCPUs (AMD EPYC).", "phonopy, phonon spectrum and thermal properties from given force constants (11 atoms): 4 s on 4 vCPUs (AMD EPYC).", "phonopy, phonon density of states from given force constants (11 atoms): 3 s on 4 vCPUs (AMD EPYC).", "phonopy, phonon dispersion from given force constants (11 atoms): 2 s on 4 vCPUs (AMD EPYC).", "Together these used 7.4 vCPU-hours."]}}